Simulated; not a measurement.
{"title": "A matched pair for the selective deposition of Ru: Ru(EtCp)₂, with no inhibitor, on O-covered Mo and on SiOCH", "precursor": "Ru(EtCp)₂ [bis(ethylcyclopentadienyl)ruthenium]", "co-reactant": "H₂ [hydrogen]", "series": ["Selective deposition: Ru(EtCp)₂ [bis(ethylcyclopentadienyl)ruthenium], with no inhibitor, on two surfaces. The first is each member in turn, and the second is methylated amorphous SiO₂ (a model of SiOCH), with 2.8 Si–CH₃ and 1.4 OH per nm²"], "method": "Plane-wave PAW DFT, on periodic slabs. Learned potentials quenched any glass and proposed the poses and paths, and r²SCAN+rVV10 refined the lowest, so it gives the structures, bond lengths and charges. The other functionals' energies are single points on those structures, with hybrids only where the slab has a gap. A lower pose or path may exist, and only a few sorts of first reaction were searched.", "known_errors": "Such calculations failed our test of whether they predict a measured selectivity. A kinetic rule, which we fixed beforehand, turned their energies into a call of growth on one surface, on the other, or with no selectivity. It was right for 22 of 50 published cases (44%), where always saying “no selectivity” is right for 25. Of the 25 selective cases it got 6 and had 3 backwards, and it called 9 of the other 25 selective. Where all the functionals agreed it was right for 19 of 38. On 24 further cases it got 11, as does that same guess. This tests the slabs, the energies and that rule together, and says nothing of any one energy's accuracy. The simpler comparisons of rates that are given here weren't tested themselves, and neither they nor the methods' agreement should be read as a forecast of whether or where a film grows. Each surface is one small, ideal patch, which is taken to stay as it is. A rate is that of the most reactive site that was found, however scarce, so a face with few such sites can seem as reactive as one with many. Steps, grain boundaries, dirt, later reactions, the precursor's decomposition in the gas and the growth of nuclei are left out, so a ratio of first steps' rates isn't a film's selectivity. This method's transition states missed our check against measurements: r²SCAN+rVV10 put 18 of 19, mostly of small molecules on silicon and metals, lower against the gas than experiments do, and was off by 0.38 eV on average (76% of their mean size, or 3.7 decades in a rate at 250 °C), and rev-vdW-DF2 by 0.30 eV (59%). A second check judged r²SCAN+rVV10's mean errors by pass marks that we fixed beforehand. Its measurements are mostly of small molecules, and its desorptions mostly of weakly bound ones, near 200 K. The 55 free-energy barriers to desorption from metals were 22% off, mostly too high, which passes, but is no better than guessing one value for all (rev-vdW-DF2 was 30% off, mostly too low, and misses). Without Au and Ag r²SCAN+rVV10's error is 32%, which would miss. The 31 on bare oxides and graphite were 18% off, which passes (rev-vdW-DF2 was 29% off, and misses). The 20 prefactors of desorption were 1.5 decades off, mostly too high, which only just passes, but is no better than guessing one value for all. The 16 free-energy barriers to a first reaction on metals were 26% off, mostly too low, which misses (rev-vdW-DF2 was 26% off, mostly too low, and misses). The 14 free-energy barriers to a layer's decomposition on metals were 51% off, mostly too high, which misses, and is no better than guessing one value for all (rev-vdW-DF2 was 50% off, and misses). The worst was four times too high, in a perfect layer that left its fragments no free site, and 3 more layers gave no value. The 10 chances that a precursor reacts at a collision were 4.2 decades off, too high in 8, which misses, and is no better than guessing one value for all (rev-vdW-DF2 was 4.0 decades off, too high in 8, and misses). About half of those references are our estimates from the dose that saturates a face, whereas the calculation is for its best site. The 12 chances that H₂ or CH₄ reacts at a collision with a metal were 1.6 decades off, too high in 12, which passes (rev-vdW-DF2 was 1.0 decades off, too high in 10, and passes). The 43 full layers' densities were 27% off, which misses. On metals the outcome was right for 42 of 43 molecules that react on heating, and 18 of 27 that leave whole, which misses. Another 5 of its slowest cases hadn't ended. No rate was checked for a precursor of Mo, Ru or Hf, on a native oxide, or for any precursor on a layer. The SiOCH slab may not be in its lowest form. ", "definitions": "Energies are electronic ones, in eV, with no zero-point term. A binding energy, a top and a reaction energy count from the surface and the molecule apart, and are negative where they lie lower. A reaction's top is its highest saddle, or what stands in for one, and its products may lie higher still. Its barrier is that top above the whole molecule's bound state, as it's given. No barrier was searched between that state and the gas or a path's start, so the desorption barrier is taken as the binding's size. A reaction's values are those of the site where its path was followed, and its product may lie lower at another. A table of the fastest reaction's rates takes each method's own fastest at each temperature. A star marks what is bound to the surface, and ·H a molecule or ligand that has taken up a hydrogen.", "rates": {"about": "Rates are by transition-state theory, from each named method's energies on r²SCAN+rVV10's structures, with a value for each temperature. The spread is the range of the methods' logarithms. rev-vdW-DF2 and optB88-vdW are close kin, so their agreement shows little. Gases are ideal, with their translation, rigid rotation, symmetry number and spin. Calculated vibrations are r²SCAN+rVV10's harmonic ones, of the whole molecule and of the surface's light atoms that it engages. A small imaginary one counts as real, and any under 50 cm⁻¹ is raised to that. Estimated vibrations come from a rule of ours, which turns a gas's rigid motions into soft vibrations and is fitted to calculated ones, so their prefactors are only typical ones. On 919 calculated states, most of them outside that fit, it misses the free energy's thermal part by 12% on average (about 13-fold in a rate at 280 °C), and by far more with bulky ligands, so it's shifted to match a like calculated state where there is one. Every site is taken to cover 0.2 nm², to match the calculated one, to ignore its neighbours and to trap each molecule that strikes it while it's empty. Desorption follows from that by detailed balance. “At once” marks a constant over kT/h, about 10¹³ s⁻¹, where this theory fails and no spread is given. A reaction's rate is how fast an unreacted site is converted for good, if that were its only reaction. A product can fall back until its by-product leaves, or until a further step uses it up, which is assumed to take a second. Only the time that a site spends unreacted is counted, so a rate can exceed that step's. An H atom that splits off an arriving molecule on a metal is assumed not to return. The rate includes the wait for a molecule, so it can't exceed the collisions, and methods that all reach that limit may still differ on the barrier. Tunnelling, other conformers and a weakly bound molecule's free gliding are left out, so the spread isn't the whole error. These are single steps on an ideal face, and not rates of growth.", "celsius": [150, 250, 350], "pressures_Pa": {"precursor": 10, "co-reactant": 100}}, "surfaces": {"O-covered Mo": {"is": "Mo(110), with half a layer of O in threefold hollows (2×1)", "note": "The pattern of O is borrowed from W(110).", "work_function_eV": {"r²SCAN+rVV10": 5.17}}, "SiOCH": {"is": "methylated amorphous SiO₂ (a model of SiOCH), with 2.8 Si–CH₃ and 1.4 OH per nm²", "note": "This is one patch of 1.5 nm² of one glass, whose sites differ from each other and from other patches'. It has strained small rings, and hollows about 5 Å deep. Its methyls are all on top, where a real low-k film also has them inside, and often pores.", "slab's_band_edges_from_the_vacuum_eV": {"r²SCAN+rVV10": {"highest_filled": -7.73, "lowest_empty": -1.43}, "HSE06-D3(BJ)": {"highest_filled": -8.57, "lowest_empty": -1.24}}}}, "precursor_on_the_clean_surfaces": {"O-covered Mo": {"cell": "1.12 nm², 72 atoms before the gas, 3×3 k-points and 540 eV", "whole_molecule": {"held_by": "no bond or hydrogen bond, going by distances", "shortest_distances_Å": {"its H to the face's Mo": 2.68}, "bader_charge_of_the_bound_molecule_e": 0.08, "binding_energy_eV": {"r²SCAN+rVV10": -1.14, "rev-vdW-DF2": -0.93, "optB88-vdW": -1.17, "spread": "0.24 eV (21%)"}, "vibrations": "calculated", "desorption": {"log10_prefactor_per_second_at_250_C": 17.4, "log10_rate_constant_per_second": {"r²SCAN+rVV10": [4.9, 7.3, 8.9], "rev-vdW-DF2": [7.4, 9.3, 10.6], "optB88-vdW": [4.5, 7.0, 8.6], "spread": [2.9, 2.3, 2.0]}}}, "fastest_reaction_by_r²SCAN+rVV10_at_250_C": {"equation": "Ru(EtCp)₂ → C₁₄H₁₇Ru* + H*, by C–H scission, on the face's metal atoms", "doubts": ["Some of these results are doubtful; see the notes after them."], "sort": "scission of one of its C–H bonds on the face's metal atoms", "lengths_at_its_top_Å": {"C–H, parting": 1.51}, "bader_charge_of_the_gas's_atoms_at_its_end_e": -0.67, "barrier_eV": {"r²SCAN+rVV10": 0.71, "rev-vdW-DF2": 0.7, "optB88-vdW": 0.79, "spread": "0.09 eV (13%)"}, "reaction_energy_eV": {"r²SCAN+rVV10": -1.32, "rev-vdW-DF2": -1.03, "optB88-vdW": -1.15, "spread": "0.29 eV (22%)"}, "vibrations": "calculated", "log10_prefactor_per_second_at_250_C": 12.6, "notes_on_the_results": {"doubts": ["By r²SCAN+rVV10 at 250 °C its H could return within a second, so its rate holds only if that H is carried off."]}}, "log10_rate_of_the_fastest_reaction_per_site_per_second": {"r²SCAN+rVV10": [4.1, 3.7, 3.1], "rev-vdW-DF2": [2.6, 1.9, 1.5], "optB88-vdW": [3.9, 3.4, 2.7], "spread": [1.5, 1.8, 1.6]}, "other_reactions": [{"equation": "Ru(EtCp)₂ → C₁₄H₁₇Ru* + H*, by C–H scission, with the H going to the face's O", "doubts": ["Some of these results are doubtful; see the notes after them."], "r²SCAN+rVV10": {"reaction_energy_eV": -0.97}, "notes_on_the_results": {"doubts": ["At 250 °C its product mostly falls back.", "On its path the molecule comes near its periodic image, so the values include that contact."]}}, {"equation": "Ru(EtCp)₂ → Ru(EtCp)* + EtCp*", "doubts": ["Some of these results are doubtful; see the notes after them."], "r²SCAN+rVV10": {"reaction_energy_eV": -0.83}, "notes_on_the_results": {"doubts": ["At 250 °C its product mostly falls back.", "One of its bonds parts where no saddle was located, so its saddle is that of another stage.", "On its path the molecule comes near its periodic image, so the values include that contact.", "Its reaction energy is that of a lower form of the product, to which no way was calculated."]}}]}, "SiOCH": {"cell": "1.45 nm², 109 atoms before the gas, 1×1 k-points and 540 eV", "whole_molecule": {"held_by": "no bond or hydrogen bond, going by distances", "shortest_distances_Å": {"its C to the face's H": 2.1}, "bader_charge_of_the_bound_molecule_e": 0.03, "binding_energy_eV": {"r²SCAN+rVV10": -0.84, "rev-vdW-DF2": -0.77, "optB88-vdW": -1.1, "HSE06-D3(BJ)": -0.97, "ωB97M-V": -0.9, "spread": "0.33 eV (39%)"}, "vibrations": "calculated", "desorption": {"log10_prefactor_per_second_at_250_C": 17.3, "log10_rate_constant_per_second": {"r²SCAN+rVV10": [8.6, 10.3, 11.4], "rev-vdW-DF2": [9.3, 10.9, 11.9], "optB88-vdW": [5.5, 7.8, 9.3], "HSE06-D3(BJ)": [7.0, 9.0, 10.3], "ωB97M-V": [7.8, 9.6, 10.8], "spread": [3.8, 3.1, 2.6]}}}, "fastest_reaction_by_r²SCAN+rVV10_at_250_C": {"equation": "O–H* + Ru(EtCp)₂ → O–Ru(EtCp)* + EtCpH", "doubts": ["Some of these results are doubtful; see the notes after them."], "sort": "exchange of its EtCp with the face's O–H", "lengths_at_its_top_Å": {"O–H, parting": 1.24, "H–C, forming": 1.35, "Ru–O, forming": 2.17}, "barrier_eV": {"r²SCAN+rVV10": 2.02, "rev-vdW-DF2": 1.98, "optB88-vdW": 1.91, "HSE06-D3(BJ)": 2.21, "ωB97M-V": 2.35, "spread": "0.44 eV (22%)"}, "reaction_energy_with_the_by_product_in_the_gas_eV": {"r²SCAN+rVV10": 1.98, "rev-vdW-DF2": 1.89, "optB88-vdW": 1.57, "HSE06-D3(BJ)": 1.96, "ωB97M-V": 2.02, "spread": "0.45 eV (23%)"}, "desorption_barrier_of_the_by_product_eV": {"r²SCAN+rVV10": 1.73, "rev-vdW-DF2": 1.62, "optB88-vdW": 1.71, "HSE06-D3(BJ)": 1.57, "ωB97M-V": 1.57, "spread": "0.16 eV (9%)"}, "vibrations": "calculated", "log10_prefactor_per_second_at_250_C": 12.2, "notes_on_the_results": {"doubts": ["A stretch of its way has no located saddle, and a higher one may lie there."]}}, "log10_rate_of_the_fastest_reaction_per_site_per_second": {"r²SCAN+rVV10": [-18.6, -14.5, -11.5], "rev-vdW-DF2": [-17.8, -13.6, -10.9], "optB88-vdW": [-13.9, -10.6, -8.3], "HSE06-D3(BJ)": [-18.7, -14.3, -11.4], "ωB97M-V": [-19.5, -15.1, -12.5], "spread": [5.6, 4.5, 4.2]}}}, "co_reactant_on_the_clean_surface": {"O-covered Mo": {"cell": "1.12 nm², 72 atoms before the gas, 3×3 k-points and 540 eV", "whole_molecule": {"held_by": "2 bonds between its H and the face's Mo", "shortest_distances_Å": {"its H to the face's Mo": 1.92}, "its_most_stretched_bond": "H–H, by 14%", "bader_charge_of_the_bound_molecule_e": -0.11, "binding_energy_eV": {"r²SCAN+rVV10": -0.11, "rev-vdW-DF2": -0.03, "optB88-vdW": 0.02, "spread": "0.13 eV (118%)"}, "vibrations": "calculated", "desorption": {"log10_rate_constant_per_second": {"r²SCAN+rVV10": ["at once", "at once", "at once"], "rev-vdW-DF2": ["at once", "at once", "at once"], "optB88-vdW": ["at once", "at once", "at once"]}}}, "fastest_reaction_by_r²SCAN+rVV10_at_250_C": {"equation": "H₂ → H* + H*, on the face's metal atoms", "doubts": ["Some of these results are doubtful; see the notes after them."], "sort": "scission of its H–H bond on the face's metal atoms", "lengths_at_its_top_Å": {"H–H, parting": 1.01}, "bader_charge_of_the_gas's_atoms_at_its_end_e": -0.85, "barrier_eV": {"r²SCAN+rVV10": 0.01, "rev-vdW-DF2": 0.04, "optB88-vdW": 0.07, "spread": "0.06 eV"}, "top_eV": {"r²SCAN+rVV10": -0.1, "rev-vdW-DF2": 0.01, "optB88-vdW": 0.09, "spread": "0.19 eV (190%)"}, "reaction_energy_eV": {"r²SCAN+rVV10": -0.94, "rev-vdW-DF2": -0.77, "optB88-vdW": -0.67, "spread": "0.27 eV (29%)"}, "vibrations": "calculated", "notes_on_the_results": {"doubts": ["By r²SCAN+rVV10 at 250 °C its H could return within a second, so its rate holds only if that H is carried off."]}}, "log10_rate_of_the_fastest_reaction_per_site_per_second": {"r²SCAN+rVV10": [5.0, 4.7, 4.6], "rev-vdW-DF2": [3.7, 3.7, 3.7], "optB88-vdW": [2.7, 2.9, 3.0], "spread": [2.3, 1.8, 1.6]}, "other_reactions": [{"equation": "H₂ → H* + H*, with one H going to the face's O", "r²SCAN+rVV10": {"top_eV": 0.58, "reaction_energy_eV": -0.32}, "notes_on_the_results": {"doubts": ["At 250 °C its product mostly falls back."]}}]}}, "co_reactant_on_what_the_precursor_leaves_at_250_C": {"SiOCH": {"the_fragment": "It's the product of O–H* + Ru(EtCp)₂ → O–Ru(EtCp)* + EtCpH. The fragment is taken as given. By r²SCAN+rVV10 at 250 °C and 10 Pa it forms at 10^-14.5 s⁻¹ for each site. That first reaction has doubts of its own. An atom that is called the face's may be the fragment's.", "cell": "1.45 nm², 125 atoms before the gas, 1×1 k-points and 540 eV", "whole_molecule": {"held_by": "2 bonds between its H and the face's Ru", "shortest_distances_Å": {"its H to the face's Ru": 1.72}, "its_most_stretched_bond": "H–H, by 15%", "bader_charge_of_the_bound_molecule_e": -0.03, "binding_energy_eV": {"r²SCAN+rVV10": -0.53, "rev-vdW-DF2": -0.43, "optB88-vdW": -0.41, "HSE06-D3(BJ)": -0.53, "ωB97M-V": -0.49, "spread": "0.12 eV (23%)"}, "vibrations": "calculated", "desorption": {"log10_prefactor_per_second_at_250_C": 15.3, "log10_rate_constant_per_second": {"r²SCAN+rVV10": [10.1, 11.1, 11.8], "rev-vdW-DF2": [11.3, 12.1, 12.6], "optB88-vdW": [11.5, 12.2, 12.7], "HSE06-D3(BJ)": [10.1, 11.1, 11.8], "ωB97M-V": [10.6, 11.5, 12.1], "spread": [1.4, 1.1, 0.9]}}}, "fastest_reaction_by_r²SCAN+rVV10_at_250_C": {"equation": "Ru(EtCp)* + H₂ → RuH* + EtCpH", "doubts": ["Some of these results are doubtful; see the notes after them."], "sort": "transfer of its hydrogen to the fragment's EtCp", "lengths_at_its_top_Å": {"H–H, parting": 2.02, "H–C, forming": 1.5, "Ru–H, forming": 1.54}, "reaction_energy_with_the_by_product_in_the_gas_eV": {"r²SCAN+rVV10": 3.14, "rev-vdW-DF2": 3.48, "optB88-vdW": 3.49, "HSE06-D3(BJ)": 3.05, "ωB97M-V": 3.08, "spread": "0.44 eV (14%)"}, "the_same_with_the_product_settled_to_a_lower_form_which_the_rates_do_not_use_eV": {"r²SCAN+rVV10": 3.03, "rev-vdW-DF2": 3.35, "optB88-vdW": 3.36, "HSE06-D3(BJ)": 2.93, "ωB97M-V": 2.91, "spread": "0.45 eV (15%)"}, "desorption_barrier_of_the_by_product_eV": {"r²SCAN+rVV10": 3.23, "rev-vdW-DF2": 3.51, "optB88-vdW": 3.51, "HSE06-D3(BJ)": 3.06, "ωB97M-V": 2.91, "spread": "0.60 eV (19%)"}, "vibrations": "calculated", "log10_prefactor_per_second_at_250_C": 13.3, "notes_on_the_results": {"doubts": ["By r²SCAN+rVV10 at 250 °C its product mostly falls back, so its rate rests on the assumed further step, and would be higher if that is quicker.", "Another proposed path, which might be lower, came to nothing in DFT.", "The total spin changes on its way, and that crossing wasn't calculated."]}}, "other_reactions": [{"equation": "Ru(EtCp)* + H₂ → RuH(EtCp)* + H*, with that H on an atom that held the fragment", "doubts": ["Some of these results are doubtful; see the notes after them."], "r²SCAN+rVV10": {"reaction_energy_eV": 0.22}, "notes_on_the_results": {"doubts": ["At 250 °C its product mostly falls back.", "Its reaction energy is that of a lower form of the product, to which no way was calculated."]}}]}}, "comparison": {"about": "These are calculated steps on ideal slabs, and no forecast of whether or where a film grows, even where the methods agree. A rule that we built on such steps called 22 of 50 published cases of selective deposition rightly (44%), where always saying “no selectivity” gets 25. What follows comes from the same states as the rates above. The precursor's uptake is how often an empty site gains it for at least a second. Where the bound molecule stays that long, every collision is assumed to count, less any that a calculated saddle before that state turns back. Otherwise it's the collisions times the chance of its likeliest reaction that leaves its central atom there. It has a range where a product can fall back or carry that atom off, or where the whole molecule, if it ignored its neighbours, would fill most sites but leaves within a second, as the further step that uses that state up takes a second or no time. Where r²SCAN+rVV10 has a by-product leave within that second, its calculated exit is the further step, and gives no range.", "log10_of_the_precursor's_uptake_on_O-covered Mo_over_that_on_SiOCH": {"r²SCAN+rVV10": ["18.8 to 22.7", 18.2, 14.6], "rev-vdW-DF2": ["17.5 to 21.9", "15.6 to 17.0", "12.4 to 13.7"], "optB88-vdW": ["14.2 to 17.9", 14.0, "11.0 to 12.1"], "spread": [4.8, 4.2, 3.6]}, "at_250_C": "By r²SCAN+rVV10, on O-covered Mo the precursor is taken up by reacting (Ru(EtCp)₂ → C₁₄H₁₇Ru* + H*, by C–H scission, on the face's metal atoms), at about 10^4 s⁻¹. On O-covered Mo that holds only if the H that it loses doesn't return. On SiOCH the precursor is taken up by reacting (O–H* + Ru(EtCp)₂ → O–Ru(EtCp)* + EtCpH), at under 10^-10 s⁻¹. On SiOCH part of that reaction's way has no calculated top, so the rate may be too high. Its calculated uptake is at least tenfold faster on O-covered Mo by all 3 methods."}, "run_times": {"about": "Measured hours of all the calculations that this pair draws on, most of which other records share. A card is a GPU.", "programs": ["dft", "dft", "PET-MAD-S 1.6.0", "dft-python", "simple-dftd3 1.7"], "r²SCAN+rVV10": {"core_hours": 1258.99, "card_hours": 0.04}, "rev-vdW-DF2": {"core_hours": 86.33}, "optB88-vdW": {"core_hours": 75.15}, "HSE06-D3(BJ)": {"core_hours": 10.07, "card_hours": 0.12}, "ωB97M-V": {"core_hours": 32.08, "card_hours": 0.28}, "searches, and other runs": {"core_hours": 253.92, "card_hours": 0.11}}}